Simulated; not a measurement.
{"formula": "Tl3MnCr2S6", "space_group": "C2/m", "property": "relaxed structure and formation energy", "method": {"name": "r²SCAN", "program": "our DFT code", "known_error": "On magnetic metals in our tests, it missed measured formation enthalpies by 0.08 eV per atom and volumes by 2% on average. Its competing phases and elements may have used any of our builds. Put on one zero, their energies agreed within 0.13 meV per atom in nine of ten, but about one magnetic run in fifty ended in another state."}, "notes": ["A learned potential took the relaxation's first steps, and DFT finished it. No distortion of lower symmetry was looked for, except any that an order of spins or orbitals brings, so the crystal may be unstable against one.", "The values with spin–orbit coupling rest on a further run, with no atom moved and the spins started along c. All the others leave it out. In our tests on six compounds, our DFT code and VASP differed by 0.01 eV per atom on average in the coupling's effect on the formation energy.", "The hull is built from a list of measured and predicted phases of these elements, in the same method. Most of those were relaxed by a learned potential and then loosely by DFT, which in a few left the potential's cell as it was.", "In our tests the cohesive energies of 22 transition metals missed by 0.4 eV per atom on average, and a compound carries its elements' errors in proportion.", "Without spin–orbit coupling, which lowers free atoms of Tl, Pb, Bi and Po, the cohesive energy is too high.", "The states at the Fermi level are averaged over about 0.1 eV.", "A label such as Tl1 counts that element's sites, in the structure's order.", "Our list of phases has no other structure of this formula, so none was compared.", "Without a U, r²SCAN can turn an insulating sulfide or selenide with moments into a metal, as r²SCAN did GaV₄S₈ in our tests, though most such metals had no gap in HSE06 either.", "r²SCAN can give a metal moments that are too large, or that the real one lacks, and can choose the wrong order."], "values": {"formation_energy_eV_per_atom": -0.793, "energy_above_hull_meV_per_atom": 26, "cohesive_energy_eV_per_atom": 3.64, "band_gap_eV": 0.0, "states_at_fermi_level_per_eV_per_atom": 0.26, "unenhanced_sommerfeld_coefficient_mJ_per_K2_per_mol_of_atoms": 0.61, "density_g_per_cm3": 6.4, "volume_Å3_per_atom": 20.84, "magnetic_order": "ferromagnetic", "kind_of_order_is_decided_in_this_method": true, "net_moment_μB_per_formula_unit": 10.0, "formation_energy_with_spin_orbit_eV_per_atom": -0.76, "band_gap_with_spin_orbit_eV": 0.0, "states_at_fermi_level_with_spin_orbit_per_eV_per_atom": 0.26, "dimensions_of_bonding": 3, "is_polar": false, "nearest_neighbours_Å": {"Cr–S": 2.44, "Mn–S": 2.44, "Tl–S": 3.15}, "neighbours": {"Tl1": "6 S (2 at 3.17 and 4 at 3.18 Å) and 6 Tl (4 at 3.61 and 2 at 3.64 Å)", "Tl2": "6 S (2 at 3.15, 2 at 3.16 and 2 at 3.20 Å) and 6 Tl at 3.60 to 3.64 Å", "Mn": "6 S (2 at 2.44 and 4 at 2.49 Å) [MnS₆ octahedron, angles 84 to 96°]", "Cr": "6 S (4 at 2.44 and 2 at 2.45 Å) [CrS₆ octahedron, angles 84 to 95°]", "S1": "2 Cr at 2.44 Å, 1 Mn at 2.44 Å and 3 Tl (1 at 3.17 and 2 at 3.20 Å)", "S2": "2 Cr at 2.44 and 2.45 Å, 1 Mn at 2.49 Å and 3 Tl (1 at 3.15, 1 at 3.16 and 1 at 3.18 Å)"}, "shortest_distances_of_other_pairs_Å": {"Cr–Cr": 3.61, "Mn–Cr": 3.62}, "lowest_mixture_of_other_formulas": [{"formula": "Tl2MnCr2S6", "space_group": "C2/m", "share_of_atoms": 0.458, "formation_energy_eV_per_atom": -0.844, "structure_is_from": "Alexandria"}, {"formula": "MnCr2S4", "space_group": "Fd-3m", "share_of_atoms": 0.292, "formation_energy_eV_per_atom": -1.108, "structure_is_from": "the Materials Project"}, {"formula": "Tl2S", "space_group": "P3", "share_of_atoms": 0.25, "formation_energy_eV_per_atom": -0.436, "structure_is_from": "the Materials Project"}], "energy_above_that_mixture_meV_per_atom": 26}, "structure": {"cell": {"a": 6.258, "b": 10.879, "c": 7.628, "beta": 105.62}, "sites": [["Tl", "2a", 0, 0, 0], ["Tl", "4g", 0, 0.3345, 0], ["Mn", "2d", 0, 0.5, 0.5], ["Cr", "4h", 0, 0.1668, 0.5], ["S", "4i", 0.2215, 0, 0.6714], ["S", "8j", 0.2274, 0.3305, 0.6766]], "relaxed_in": "r²SCAN", "before_relaxation": {"source": "a calculated one from the Alexandria database", "space_group": "C2/m", "cell": {"a": 6.159, "b": 10.667, "c": 7.916, "beta": 104.85}, "sites": [["Tl", "2a", 0, 0, 0], ["Tl", "4g", 0, 0.3345, 0], ["Mn", "2d", 0, 0.5, 0.5], ["Cr", "4h", 0, 0.1667, 0.5], ["S", "4i", 0.2239, 0, 0.6668], ["S", "8j", 0.2207, 0.3346, 0.6672]]}}, "notes_on_the_results": {"notes": ["Through its 6 S, each Tl shares edges with 6 Tl, 2 Mn and 4 Cr, and corners with 2 Mn and 4 Cr. Through its 6 S, Mn shares edges with 6 Tl and 6 Cr, and corners with 6 Tl. Through its 6 S, Cr shares edges with 6 Tl, 3 Mn and 3 Cr, and corners with 6 Tl.", "The formation energy is relative to hcp Tl, antiferromagnetic δ-Mn (lower in r²SCAN than its usual form), antiferromagnetic bcc Cr and orthorhombic S₈."]}, "run_times": {"relaxation_and_ground_state": ["The learned potential PET-OMat, first guess at the structure, which DFT may not use (12 atoms): 10 s on 4 vCPUs (AMD EPYC).", "Our DFT code, r²SCAN single point (12 atoms, 45 k-points, spin-polarised): 10 s on 4 vCPUs (AMD EPYC).", "Our DFT code, r²SCAN single point, 18 runs (spin-polarised, light settings): from 7 s (12 atoms, 180 k-points) to 61 s (24 atoms, 120 k-points) on 16 vCPUs, summing to 6.9 min.", "Our DFT code, r²SCAN relaxation, 6 runs (spin-polarised): from 35 s (12 atoms, 180 k-points, 8 steps) to 3.2 min (48 atoms, 128 k-points, 4 steps) on 16 vCPUs (Intel Xeon), summing to 8.4 min.", "Our DFT code, r²SCAN single point with band energies, 4 runs (12 atoms, 8×8×8 k-mesh, spin-polarised): from 27 s (bands at 15 k-points) to 62 s (bands at 36 k-points) on 16 vCPUs (Intel Xeon), summing to 3.0 min.", "Our DFT code, r²SCAN single point with density of states (12 atoms, 80 k-points, 640-point k-mesh for the density of states, spin-polarised): 22 s on 16 vCPUs (Intel Xeon).", "Our DFT code, r²SCAN+SOC single point with density of states (12 atoms, 80 k-points, 640-point k-mesh for the density of states): 64 s on 16 vCPUs (Intel Xeon).", "Together these used 5.3 vCPU-hours."]}}